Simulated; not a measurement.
{"material": "amorphous Ge₂₃In₁₂Se₆₅", "nominal_atomic_percent": {"Ge": 23.0, "In": 12.0, "Se": 65.0}, "how_its_cells_were_made": "A learned potential (a NEP) cooled 6 melts of about 100 atoms (starting temperature 1200 K) at 0.7 K/ps, under 0.3 GPa, and another, PET-MAD, annealed them. VASP, in r²SCAN+rVV10 without spin, then relaxed each glass's atoms and volume at 0 K. The melts were cooled under a load, which was chosen to bring six trial glasses near their measured densities. So fast a quench leaves more disorder than a real glass has, and the composition may really crystallise or unmix.", "cells": 6, "density": {"method": "The volume that VASP's r²SCAN+rVV10 gave after the learned potential's quench.", "known_error": "It was about 4% under the measured density in 32 chalcogenide glasses and films.", "g_per_cm3": 4.55}, "thermal_conductivity": {"method": "Calculated by the harmonic theory of Allen and Feldman, in r²SCAN+rVV10 without spin, by our plane-wave PAW DFT code. That relaxed each cell's atoms again at its volume, to 0.003 eV/Å, and found its force constants by perturbation theory, at 300 eV and Γ. They were interpolated to 4×4×4 wavevectors, with the long-ranged forces of the Born charges. A mode's diffusivity sums its couplings to the others by the heat flux, and we gave that sum's delta function a Gaussian's standard deviation of 0.41 to 0.43 meV, which is four spacings of the lower half of the modes. The modes have Bose–Einstein statistics, and the structure is frozen at every temperature. Anharmonicity, the long free paths of sound waves, any electrons' heat and a film's interfaces are left out.", "known_error": "It usually reads low, and it failed its check on changes. For about 35 chalcogenide glasses and films at room temperature, it gave a median of about 0.75 of the measured value, and 0.6 to 1.15 for eight in ten. Most bulk selenides read about 0.7, as did Ge₂Sb₂Te₅, the best-measured film, while one laboratory's films and two Te-rich glasses mostly read high. It followed the changes among bulk Ge–Ga–Se glasses, but among like tellurides it did worse than assuming none. Other temperatures are unchecked, and many such glasses soften or crystallise below 600 K.", "numerical_tests": "In tests on about ten chalcogenide cells, another k-point moved the value at 300 K by up to 4%, and the recommended 500 eV by about 1% at most. Leaving out the Born charges' forces lowered it by 2 to 6%. VASP's force constants, with our own sum, gave 7% more in one cell. Twice the atoms moved GeSe₂'s by −1 ± 3%.", "cautions": ["Some of these results are doubtful; see the notes after them."], "at_300_k_w_per_m_k": 0.158, "its_standard_error_over_the_cells": 0.002, "by_cell_at_300_k_w_per_m_k": {"1": 0.163, "2": 0.15, "3": 0.157, "4": 0.153, "5": 0.163, "6": 0.164}, "thermal_diffusivity_at_300_k_mm2_per_s": 0.121, "by_temperature_w_per_m_k": {"100 K": 0.14, "150 K": 0.15, "200 K": 0.155, "250 K": 0.157, "300 K": 0.158, "400 K": 0.16, "500 K": 0.16, "600 K": 0.161}, "notes_on_the_results": {"cautions": ["In cell 3, some interpolated modes away from Γ are imaginary, and are left out."]}}, "minimum_thermal_conductivity": {"method": "Cahill and Pohl's formula, for comparison, with the speeds of sound from Voigt's averages of VASP's r²SCAN+rVV10 elastic constants. For those a learned potential proposed how the ions follow a strain.", "known_error": "It reads high. For about 35 chalcogenides, the value at 300 K was a median 1.3 times the measured one, and 1.1 to 2.1 for eight in ten. Such cells' Young's moduli average about 14% under the measured ones, so the speeds are probably a little low.", "longitudinal_and_transverse_speeds_km_per_s": [2.4, 1.3], "at_300_k_w_per_m_k": 0.28, "at_high_temperature_w_per_m_k": 0.29}, "thermodynamics": {"method": "Our harmonic sums over the same r²SCAN+rVV10 modes of our DFT code, at constant volume.", "known_error": "They weren't checked against measurements. They leave out anharmonicity, expansion, the glass transition and the configurational entropy.", "heat_capacity_j_per_g_k": {"100 K": 0.209, "150 K": 0.25, "200 K": 0.271, "250 K": 0.282, "300 K": 0.289, "400 K": 0.295, "500 K": 0.299, "600 K": 0.301}, "vibrational_entropy_at_300_k_j_per_k_and_mole_of_atoms": 40.4, "zero_point_energy_mev_per_atom": 27.3}, "vibrations": {"method": "Our sums over the same harmonic r²SCAN+rVV10 modes and Allen–Feldman diffusivities of our DFT code, with the cells pooled. A participation ratio is 1 where all atoms share a mode's energy equally.", "known_error": "They weren't checked against measurements. In four cells of various glasses, VASP's wavenumbers agreed within about 5 cm⁻¹ (root mean square). So small a cell describes the lowest band poorly, and overstates a localised mode's participation ratio.", "columns": ["per cent of the modes", "their mean diffusivity in mm²/s", "per cent of the conductivity at 300 K", "their mean participation ratio at Γ", "per cent of the infrared intensity at Γ, by the Born charges of every cell"], "by_wavenumber_per_cm": {"0 to 20": [2.0, 0.54, 9.4, 0.33, 0.1], "20 to 40": [7.7, 0.307, 20.7, 0.44, 0.8], "40 to 60": [10.8, 0.213, 20.1, 0.43, 1.5], "60 to 80": [10.8, 0.175, 16.4, 0.45, 2.7], "80 to 100": [9.9, 0.137, 11.6, 0.44, 3.3], "100 to 120": [7.1, 0.099, 6.0, 0.38, 2.6], "120 to 140": [5.2, 0.071, 3.2, 0.29, 2.7], "140 to 160": [3.6, 0.033, 1.0, 0.15, 3.4], "160 to 180": [4.6, 0.03, 1.2, 0.13, 5.9], "180 to 200": [6.8, 0.038, 2.1, 0.19, 9.7], "200 to 220": [6.4, 0.031, 1.6, 0.17, 10.0], "220 to 240": [4.6, 0.026, 1.0, 0.12, 11.2], "240 to 260": [4.1, 0.042, 1.3, 0.14, 15.2], "260 to 280": [5.2, 0.047, 1.9, 0.15, 12.2], "280 to 300": [5.0, 0.035, 1.3, 0.13, 8.4], "300 to 320": [5.2, 0.031, 1.2, 0.12, 9.4], "320 to 340": [0.8, 0.019, 0.1, 0.07, 0.9]}}, "dielectric_response": {"method": "Perturbation theory in r²SCAN+rVV10 by our DFT code, on one shifted k-point, with the ions' part from the harmonic modes at Γ. One soft mode can dominate that part in a cell, so these are medians over every cell.", "known_error": "These weren't checked against measurements, and defect levels in a quenched cell's gap can inflate them. In 99 chalcogenide cells the electronic constant was a median 6% above that of a method in VASP, and the static one 9%.", "electronic_dielectric_constant": 6.52, "static_dielectric_constant": 10.8, "mean_born_charges_e": {"Ge": 2.44, "In": 2.78, "Se": -1.38}}, "run_times": ["r²SCAN+rVV10 relaxation, perturbation theory with a field and Allen–Feldman sums in our DFT code, 6 runs (100 atoms): 929 to 1,240 s each on 16 vCPUs (AMD EPYC)."]}